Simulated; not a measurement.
{"formula": "Rb3U2NpTe6", "space_group": "C2/m", "property": "a calculation that gave no result", "of": {"calculation": "an absorption spectrum", "settings": {"gap": "HSE06", "wavelength": 589, "thickness": 500}}, "method": {"name": "an absorption spectrum, for the crystal as relaxed in r²SCAN+rVV10", "program": "dft"}, "notes": ["The remaining notes are on the crystal's structure and ground state.", "A partly filled 5f shell has several states in r²SCAN, and a calculation can end in one that is up to 0.1 eV per atom above the lowest, with another gap and another ranking of the magnetic orders.", "The ground state's moments on uranium and neptunium are the spins alone, without the orbital moments that spin–orbit coupling brings. The real moments on uranium and neptunium, and their order, may be quite different, or they may vanish.", "The ground state's band edges weren't searched for again with spin–orbit coupling, so its gap with that may be too wide. The ground state's two gaps alone don't show whether spin–orbit coupling has inverted the bands.", "With spin–orbit coupling a gap in r²SCAN+rVV10 is usually too narrow, unless the bands are inverted, so it needn't be nearer the real one than the gap without.", "r²SCAN+rVV10 can choose the wrong magnetic order, or give one to a crystal that really has none."], "caution": "The crystal's structure or ground state is in some doubt; see the notes after the results.", "structure": {"cell": {"a": 8.009, "b": 13.866, "c": 8.834, "beta": 107.56}, "sites": [["Rb", "2a", 0, 0, 0], ["Rb", "4g", 0, 0.3331, 0], ["U", "4h", 0, 0.1666, 0.5], ["Np", "2d", 0, 0.5, 0.5], ["Te", "4i", 0.2364, 0, 0.7071], ["Te", "8j", 0.2352, 0.3338, 0.707]], "relaxed_in": "r²SCAN+rVV10", "starting_structure": "a calculated one from the Alexandria database"}, "ground_state": {"method": "r²SCAN+rVV10", "program": "dft", "energy_above_hull_meV_per_atom": 0, "magnetic_order": "antiferromagnetic"}, "notes_on_the_results": {"notes": ["The electrons settled in another state when the spectrum was calculated.", "The remaining notes are on the crystal's structure and ground state.", "In r²SCAN+rVV10, a gap as narrow as this crystal's is often half the real one, or less."]}, "run_times": {"this_calculation": ["r²SCAN+rVV10 single point with independent-particle optics, with its SCF unconverged, 2 runs (24 atoms, 64 k-points, 228 empty bands, spin-polarised): 13 to 27 min each on 16 vCPUs (Intel Xeon).", "r²SCAN+rVV10 single point with independent-particle optics (24 atoms, 64 k-points, 228 empty bands, k·p interpolation between the k-points, spin-polarised): 3.0 h on 32 vCPUs (Intel Xeon).", "Together these used 106 vCPU-hours."]}}